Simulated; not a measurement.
{"formula": "Y3Pt2Ga9", "space_group": "Immm", "property": "orbital make-up of the electronic states", "method": {"name": "r²SCAN, with Löwdin's projections of the states", "program": "our DFT code", "known_error": "In our tests on 61 crystals, our DFT code and VASP agreed within 0.05 eV on a centre and 1 point on a share nine times in ten, but another choice of orbitals often changes a share by 10 to 60% of itself, and typically moves a centre by 0.1 eV, or by 0.3 for an early metal's d and 0.7 for a metal's p."}, "notes": ["Our DFT code projects the states on free atoms' orbitals, made orthogonal by Löwdin's method, and our own script averages over energy, so counts and shares are approximate.", "A shell's centre is the mean energy of the middle 80% of its filled states, over all its element's atoms, and its marks are the means around their 10% and 90% points. Its count includes its share of the bonds, so a formally empty shell has one too.", "Energies are from the Fermi level, and states are counted down to −12 eV, or −17 for Y 4d, Ga 4s and Ga 4p. A shell may have gaps between its marks, so its centre is a mean and needn't be a level. Weight in a distant band can pull a mark far out, and the centre too.", "Densities of states are of both spins, and are converged to about 5%, except beside narrow peaks and in dips. Those at the Fermi level are averaged over about 0.1 eV, so beside a steep edge they take in its tail.", "The rest of the states lies in shells that aren't named, such as most elements' outer s, or in no orbital, as between the atoms. Most metals' empty p shells aren't projected on, so their neighbours' counts and shares take in part of that weight.", "The d shell of Y is wide enough to take in part of the neighbours' states, so its weight in the filled states and at the Fermi level can be too high.", "These states are calculated without spin–orbit coupling, which would split Pt 5d."], "structure": {"cell": {"a": 4.184, "b": 9.99, "c": 12.248}, "sites": [["Y", "2a", 0, 0, 0], ["Y", "4i", 0, 0, 0.3233], ["Pt", "4h", 0, 0.2287, 0.5], ["Ga", "2d", 0.5, 0, 0.5], ["Ga", "8l", 0, 0.2794, 0.1292], ["Ga", "8l", 0, 0.3748, 0.3312]], "relaxed_in": "r²SCAN", "starting_structure": "a calculated one from the Materials Project"}, "values": {"filled_shells": {"Y 4d": {"electrons_per_atom": 2.1, "centre_eV": -2.62, "lower_mark_eV": -7.5, "upper_mark_eV": -0.4}, "Pt 5d": {"electrons_per_atom": 8.9, "centre_eV": -3.93, "lower_mark_eV": -5.8, "upper_mark_eV": -2.0}, "Ga 4s": {"electrons_per_atom": 1.0, "centre_eV": -7.07, "lower_mark_eV": -10.1, "upper_mark_eV": -2.3}, "Ga 4p": {"electrons_per_atom": 2.2, "centre_eV": -3.7, "lower_mark_eV": -8.4, "upper_mark_eV": -0.9}}, "states_at_the_fermi_level_per_eV_per_atom": 0.28, "mean_states_per_eV_per_atom_in_ranges_from_the_fermi_level": {"−1.5 to 0 eV": 0.39, "−0.3 to 0 eV": 0.29, "0 to 0.3 eV": 0.26, "0 to 1.5 eV": 0.29}, "shares_at_the_fermi_level_percent": {"Y 4d": 40, "Ga 4p": 38, "Pt 5d": 9, "Ga 4s": 8, "the rest": 6}, "states_at_the_fermi_level_per_eV_per_atom_of_its_element": {"Y 4d": 0.52, "Pt 5d": 0.17, "Ga 4s": 0.034, "Ga 4p": 0.16}}, "ground_state": {"method": "r²SCAN", "program": "our DFT code", "energy_above_hull_meV_per_atom": 11, "magnetic_order": "none"}, "notes_on_the_results": {"notes": ["Within 1.5 eV of the Fermi level the density of states, per eV and atom and averaged over about 0.1 eV, is highest (0.50) at −1.20 eV. Within 1.5 eV of the Fermi level it is lowest (0.25) at +0.95 eV."]}, "run_times": {"this_property": ["Our DFT code, r²SCAN single point with density of states (14 atoms, 9×9×9 k-mesh, 17×17×17 k-mesh for the density of states): 1.7 min on 16 vCPUs (AMD EPYC)."]}}